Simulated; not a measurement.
{"material": "amorphous Ge₃₁Ga₂₄Sb₁₀Te₃₅", "family": "selector and phase-change alloys", "design": {"base": "Te", "second": "Ga", "second_percent": 24, "third": "Sb", "third_percent": 10, "fourth": "Ge", "fourth_percent": 31}, "nominal_atomic_percent": {"Ga": 24.0, "Ge": 31.0, "Sb": 10.0, "Te": 35.0}, "method": "A learned potential (a NEP) cooled 6 melts of about 100 atoms (starting temperature 1200 K) at 0.7 K/ps, under 0.3 GPa, and another, PET-MAD, annealed them. r²SCAN+rVV10 then relaxed each glass's atoms and volume at 0 K. The melts were cooled under a load, which was chosen to bring six trial glasses near their measured densities. So fast a quench leaves more disorder than a real glass has, and the composition may really crystallise or unmix. The cells were relaxed in r²SCAN+rVV10 at one k-point, without spin, first by VASP and then more tightly by our DFT code, which moved a cell's atoms by up to 0.23 Å. The density, the neighbours, the spectrum and HSE06's levels are our DFT code's, of the cells as it left them. The moduli, the formation energy and any dielectric constant are VASP's, of the cells as VASP had left them. A cell counts as relaxed if no force is over 0.15 eV/Å. A learned potential proposes how the ions follow a strain or a field, and directions in which it slides are pinned. That can leave one cell's modulus a fifth too high. The moduli are Voigt's averages, an upper bound. Neighbours are counted within 0.4 Å of the sum of their covalent radii but not across four-membered rings, and their means are over the atoms. The mean bond length averages each kind of bond's median. The formation energy is from the elements' crystals and molecules, whose runs had their own cutoff and k-meshes, with no correction. The electrons' responses are plain r²SCAN's. The spectrum is our DFT code's, of independent electrons on a 2×2×2 mesh, with the empty bands raised by HSE06's shift. Tauc's line is fitted where α is 100,000 to 400,000 per cm. The index is at 1550 nm, from that spectrum alone. The index leaves out the defects' absorption, below the Tauc gap or under 0.25 eV in r²SCAN. A nearly gapless cell's index can be a fifth from the others'. The gap between a cell's HSE06 levels is left out where its gap at Γ in r²SCAN+rVV10 is under 0.25 eV, as such a cell may have a lower state with spin. In plain r²SCAN the mean gap of the cells whose HSE06 gaps are given is 0.43 eV at Γ, but 0.24 eV on the spectrum's mesh, so a gap at Γ can overstate a cell's band gap.", "check_against_measurements": {"summary": "Against measurements on chalcogenide films and glasses, this method's mean error, and its root-mean-square error in a change, were: density 3% low and 4% (32 cases, and 1 with no value); Young's modulus 14% low and 20% (32 cases); index 7% high and 11% (18 cases); dielectric constant κ 4% high and 24% (8 cases, and 2 with no value); Tauc gap 22% low and 29% (27 cases). Over amorphous materials of all sorts, they were 1% high and 2% for 50 bond lengths, and 1% high and 13% for 53 coordination numbers. Between like materials the Tauc gap did no better than predicting no change. There were too few cases to judge dielectric constant κ. No formation energy or thermal conductivity was compared. The check didn't have our DFT code's relaxation, spectra and levels, so the errors with those are untested.", "properties": {"density": {"bar": "met", "least_change_taken_as_resolved": "10%"}, "Young's modulus": {"bar": "missed, with an error in a change of 20%, against a bar of 13% and 44% for predicting no change", "least_change_taken_as_resolved": "22%"}, "refractive index": {"bar": "missed, with an error in a change of 11%, against a bar of 3.5% and 22% for predicting no change", "least_change_taken_as_resolved": "13%"}, "mean bond length": {"bar": "missed, with an error in a change of 2.7% among films, against a bar of 2% and 22% for predicting no change", "least_change_taken_as_resolved": "4%"}, "mean coordination number": {"bar": "missed, with an error in a change of 13% (15% among films), against a bar of 10% and 69% for predicting no change", "least_change_taken_as_resolved": "17%"}}, "failed": {"Tauc gap, between like materials": "an error in a change of 29%, against a bar of 9% and 24% for predicting no change"}}, "density_g_per_cm3": {"mean": 5.485, "standard_error": 0.011, "cells": 6}, "youngs_modulus_gpa": null, "refractive_index": {"mean": 4.39, "standard_error": 0.052, "cells": 6}, "tauc_gap_ev": {"mean": 0.567, "standard_error": 0.03, "cells": 6}, "mean_coordination": {"mean": 3.447, "standard_error": 0.013, "cells": 6}, "mean_bond_length_angstrom": {"mean": 2.626, "standard_error": 0.003, "cells": 6}, "formation_energy_ev_per_atom": {"mean": -0.051, "standard_error": 0.004, "cells": 6}, "reuss_lower_bound_on_youngs_modulus_gpa": null, "neighbours": {"Ga": {"Ga": {"number": 0.181, "median_distance_angstrom": 2.46}, "Ge": {"number": 1.028, "median_distance_angstrom": 2.473}, "Sb": {"number": 0.319, "median_distance_angstrom": 2.669}, "Te": {"number": 2.458, "median_distance_angstrom": 2.677}}, "Ge": {"Ga": {"number": 0.796, "median_distance_angstrom": 2.473}, "Ge": {"number": 1.57, "median_distance_angstrom": 2.476}, "Sb": {"number": 0.522, "median_distance_angstrom": 2.689}, "Te": {"number": 1.022, "median_distance_angstrom": 2.682}}, "Sb": {"Ga": {"number": 0.767, "median_distance_angstrom": 2.669}, "Ge": {"number": 1.617, "median_distance_angstrom": 2.689}, "Sb": {"number": 0.6, "median_distance_angstrom": 2.889}, "Te": {"number": 0.367, "median_distance_angstrom": 2.878}}, "Te": {"Ga": {"number": 1.686, "median_distance_angstrom": 2.677}, "Ge": {"number": 0.905, "median_distance_angstrom": 2.682}, "Sb": {"number": 0.105, "median_distance_angstrom": 2.878}}}, "spectrum": {"note": "Near and below the gap it includes the defect states that so fast a quench leaves. There one cell's transition can dominate, and so coarse a mesh can exaggerate it. Points that those lowest transitions dominate are left out.", "photon_energy_ev": [0.1, 1.1, 1.6, 2.1, 2.6, 3.1, 3.6], "epsilon_2": [0.0, 6.75, 9.836, 12.227, 14.786, 16.305, 16.328]}, "each_cells_hse06_gap_between_levels_at_gamma_ev": [0.462, 0.537, 0.651, null, 0.63, 0.837], "hse06_shift_of_the_spectrum_ev": 0.272, "each_cells_refractive_index": [4.318, 4.574, 4.432, 4.254, 4.273, 4.49], "notes_on_the_results": {"why_null": "Values of youngs_modulus_gpa and reuss_lower_bound_on_youngs_modulus_gpa that aren't known to be sound are left out.", "remarks": ["Cell 1 gave no response to a field. As VASP had left it, its gap in r²SCAN is under 0.25 eV, which is too narrow for a finite field.", "Cell 2 gave no response to a field. As VASP had left it, its ε∞ was very uneven or far too large, as a level in the gap can make it, and is left out.", "Cell 3 gave no response to a field. As VASP had left it, its gap in r²SCAN is under 0.25 eV on the spectrum's finer mesh, which is too narrow for a finite field, and its response is left out.", "Cell 4 gave no response to a field. As VASP had left it, its gap in r²SCAN is under 0.25 eV, which is too narrow for a finite field.", "HSE06's highest filled and lowest empty levels at Γ may be a defect's.", "HSE06's shift is how much further apart it puts the six levels on each side of the gap, on average, than r²SCAN does.", "Tauc's line is fitted to the cells' mean r²SCAN spectrum of independent electrons, raised by HSE06's shift, where α is 100,000 to 400,000 cm⁻¹.", "The cells that have a spectrum have a mean density of 5.485 g/cm³.", "These cells' mean spectrum absorbs at the index's wavelength (α is about 50,000 cm⁻¹), so that figure is the real part."]}, "run_times": ["melt and quench on a learned NEP in LAMMPS, and an anneal on PET-MAD-S 1.6, 6 runs (100 atoms): 699 to 1,047 s each on 4 vCPUs (Intel Xeon).", "r²SCAN+rVV10 relaxation in our DFT code, 6 runs (100 atoms): 51 to 134 s each on 8 vCPUs (AMD EPYC).", "r²SCAN optical spectrum and HSE06 levels in our DFT code, 6 runs (100 atoms): 101 to 257 s each on 16 vCPUs (AMD EPYC, Intel Xeon)."]}